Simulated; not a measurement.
{"formula": "Ir2MoIn", "space_group": "P4/mmm", "property": "Mössbauer parameters", "of": {"nucleus": "193Ir"}, "method": {"name": "r²SCAN", "program": "dft", "known_error": "These runs use's own PAW data, which differ from the ground state's."}, "notes": ["Spin–orbit coupling is left out, which can move the gradients at and beside Ir and In. In our tests it moved some heavy elements' by next to nothing, and Bi's in Bi₂Se₃ by over half.", "The line was fitted to shifts from −2.26 to +0.26 mm/s, so one outside that range may be further off."], "structure": {"cell": {"a": 2.867, "c": 7.664}, "sites": [["Ir", "2g", 0, 0, 0.234], ["Mo", "1c", 0.5, 0.5, 0], ["In", "1d", 0.5, 0.5, 0.5]], "relaxed_in": "r²SCAN", "starting_structure": "a calculated one from the Alexandria database"}, "values": {"sites": {"Ir": {"isomer_shift_mm_per_s": 0.29, "quadrupole_splitting_mm_per_s": 1.93, "Vzz_1e21_V_per_m2": 12.5, "asymmetry": 0, "Vzz_axis": "along c"}}}, "ground_state": {"method": "r²SCAN", "program": "dft", "energy_above_hull_meV_per_atom": 81, "magnetic_order": "none"}, "notes_on_the_results": {"notes": ["The parameters are for atoms at rest. Velocities are for the γ ray of 73 keV. The splitting has the sign of eQVzz, for the ground level's tabulated quadrupole moment Q of +751 mb (Stone, IAEA, INDC(NDS)-0833, 2021).", "By Löwdin's projections in the DFT code, Ir's d orbitals hold 8.01 electrons, and dxy + dx²−y² − (dxz + dyz)/2 − dz² is −0.07, with z along the axis of Vzz. These counts move charge from anions to cations, so they compare only between sites with like neighbours, and to about 0.03 electron. A positive imbalance makes Vzz more positive, but uneven p orbitals, which aren't counted, often outweigh it.", "The isomer shift is against Ir metal, from the density at the nucleus by a straight line that is fitted to the measured shifts of 7 sites. So few sites make the known error itself unsure, and five of them are complex ions, which we calculated in salts of our own choice."]}, "run_times": {"this_property": ["r²SCAN single point with electric field gradients (4 atoms, 15,680 k-points): 33 s on 4 vCPUs (AMD EPYC).", "r²SCAN single point with electric field gradients on a coarser k-mesh as a check (4 atoms, 6,174 k-points): 48 s on 4 vCPUs (Intel Xeon).", "r²SCAN single point (4 atoms, 3,072 k-points): 22 s on 4 vCPUs (Intel Xeon).", "Together these used 6.9 vCPU-minutes."]}}